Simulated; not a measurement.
{"formula": "TiIr3Zn2", "space_group": "Cmmm", "property": "Bader charges", "method": {"name": "r²SCAN, with Bader's analysis of the density", "program": "our DFT code", "known_error": "In our tests on over 100 crystals, our DFT code's and VASP's mean charges of an element differed by 0.01 e in the median, and by about 0.3 e at most, in perchlorates, where our DFT code's match a calculation with all the electrons."}, "notes": ["Sites are numbered by element in the order of the structure's list, and are given only where an element's atoms differ by 0.05 e or more.", "A Bader charge is not an oxidation state: in a salt it's usually smaller, and in an alloy it also counts how the atoms share the space.", "Our own script averages the atoms' charges, and gives any maximum of the density on a bond between two like atoms of a non-metal or metalloid to those atoms.", "Electrons between the atoms, as in an electride, count as an atom's unless the density has a maximum there.", "The values leave out spin–orbit coupling."], "values": {"mean_charges_e": {"Ti": 1.64, "Ir": -0.92, "Zn": 0.56}, "charges_of_unlike_sites_e": {"Ir1": -0.88, "Ir2": -0.95}, "mean_basin_volumes_Å3": {"Ti": 8.2, "Ir": 18.5, "Zn": 9.8}}, "structure": {"cell": {"a": 4.293, "b": 12.876, "c": 6.026}, "sites": [["Ti", "4i", 0, 0.1622, 0], ["Ir", "4k", 0, 0, 0.2549], ["Ir", "8n", 0, 0.3323, 0.2495], ["Zn", "2b", 0.5, 0, 0], ["Zn", "2c", 0.5, 0, 0.5], ["Zn", "4j", 0, 0.1682, 0.5]], "relaxed_in": "r²SCAN", "starting_structure": "a calculated one from the Alexandria database"}, "ground_state": {"method": "r²SCAN", "program": "our DFT code", "energy_above_hull_meV_per_atom": 7, "magnetic_order": "none"}, "run_times": {"this_property": ["Our DFT code, r²SCAN single point with Bader charges (12 atoms, 540 k-points): 46 s on 4 vCPUs (AMD EPYC)."]}}